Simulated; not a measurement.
{"formula": "NiSb", "space_group": "P6_3/mmc", "property": "surface energy and work function", "of": {"face": "(1 0 -1 1)", "termination": "half a plane of Ni, with Sb at 1.18 Å beneath it as cut"}, "method": {"name": "r²SCAN on a slab", "program": "dft", "known_error": "In our r²SCAN tests, work functions were 0.2 eV too low on average and up to 0.7 (37 faces of 16 crystals), and five elements' mean surface energies within 21% of measurement; compounds' are untested."}, "notes": ["The slab has no spin, so any moment that Ni would take up at the face is left out.", "The surface stress is rough: in our test on one face of a metal, it went from 0.8 to 1.9 N/m with the mesh and the thickness.", "The cut leaves half of one plane on each side, and a face that ends in a whole plane can have very different values.", "The cut breaks 20.7 Ni–Sb (2.61 Å) and 4.1 Ni–Ni (2.56 Å) bonds per nm², for the two new faces together.", "The slab is bare and stoichiometric. A learned potential (PET-OMat) chose its cut and starting positions, from which r²SCAN relaxed it. A reconstruction may have been missed, and no other thickness was tried.", "The values leave out spin–orbit coupling."], "structure": {"cell": {"a": 3.931, "c": 5.12}, "sites": [["Ni", "2a", 0, 0, 0], ["Sb", "2c", "1/3", "2/3", 0.25]], "relaxed_in": "r²SCAN", "starting_structure": "a measured one from the Crystallography Open Database", "slab": {"atoms": 48, "thickness_A": 17.0, "surface_cell": {"a": 6.45, "b": 7.86, "gamma": 107.7}}}, "values": {"surface_energy_J_per_m2": 1.06, "work_function_eV": 4.56, "tensile_surface_stress_averaged_over_directions_N_per_m": 0.5, "outer_atoms_move_out_from_slab_middle_A": {"Ni": -0.49}}, "ground_state": {"method": "r²SCAN", "program": "dft", "energy_above_hull_meV_per_atom": 0, "magnetic_order": "none"}, "notes_on_the_results": {"notes": ["Another cut of this face gives 1.1 J/m², as the mean of its two sides."]}, "run_times": {"this_property": ["The learned potential PET-OMat, first guess at the structure, which DFT may not use (4 atoms): 8 s on 4 vCPUs (AMD EPYC).", "The learned potential PET-OMat, screening and relaxations of candidate slabs, 4 runs (at most 112 atoms): from 24 s (1 face) to 2.2 min (13 faces) on 16 vCPUs (AMD EPYC), summing to 3.9 min.", "r²SCAN relaxation in a fixed cell, 5 runs (cell with vacuum): from 15 s (12 atoms, 100 k-points, 3 steps) to 1.9 min (48 atoms, 30 k-points, 4 steps) on 16 vCPUs (AMD EPYC), summing to 5.6 min.", "r²SCAN single point, 6 runs: from 17 s (8 atoms, 1,456 k-points) to 2.2 min (24 atoms, 196 k-points, cell with vacuum) on 16 vCPUs (AMD EPYC), summing to 6.8 min.", "r²SCAN single point, 4 runs: from 11 s (4 atoms, 2,548 k-points) to 1.7 min (4 atoms, 4,508 k-points) on 4 vCPUs (AMD EPYC), summing to 3.1 min.", "Together these used 4.5 vCPU-hours.", "These runs were for 5 cuts of its faces together."]}}